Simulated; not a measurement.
{"formula": "FeON", "space_group": "I4/mmm", "property": "magnetic ground state among collinear orders", "method": {"name": "r²SCAN", "program": "dft", "known_error": "On insulators without a U in our tests, it told rightly whether a magnet has a net moment or is an antiferromagnet in 124 of 135, missed measured ordered moments by 0.4 μB on average, and gave an order to 9 of 22 that really have none. Its competing phases and elements may have used one too. Put on one zero, their energies agreed within 0.13 meV per atom in nine of ten, but about one magnetic run in fifty ended in another state."}, "notes": ["The moments are spins alone, and a site's is that within a sphere whose radius is about 0.4 of its atom's shortest bond."], "caution": "Some of these results are doubtful; see the notes after them.", "structure": {"cell": {"a": 2.929, "c": 14.755}, "sites": [["Fe", "4e", 0, 0, 0.1663], ["O", "4e", 0, 0, 0.3119], ["N", "4e", 0, 0, 0.0387]], "relaxed_in": "r²SCAN", "starting_structure": "a calculated one from the Alexandria database"}, "values": {"magnetic_order": "antiferromagnetic", "kind_of_order_is_decided_in_this_method": true, "net_moment_μB_per_formula_unit": 0.0, "site_moments_μB": {"Fe": [3.41, -3.41], "O": [0.05, -0.05], "N": [0.07, -0.07]}, "list_of_orders": [{"order": "the ground state's order (spins opposed in half of the Fe–Fe pairs at 2.94 Å, half at 3.20 Å, all at 4.16 Å and none at 5.00 Å)", "energy_meV_per_magnetic_atom": -115}, {"order": "spins opposed in half of the Fe–Fe pairs at 2.94 Å, 3/4 at 3.20 Å, half at 4.16 Å and none at 5.00 Å", "energy_meV_per_magnetic_atom": -47}, {"order": "spins opposed in all of the Fe–Fe pairs at 2.94 Å, half at 3.20 Å, none at 4.16 Å and none at 5.00 Å", "energy_meV_per_magnetic_atom": -0.1}, {"order": "parallel spins", "energy_meV_per_magnetic_atom": 0}]}, "ground_state": {"method": "r²SCAN", "program": "dft", "energy_above_hull_meV_per_atom": 151}, "notes_on_the_results": {"notes": ["By their coarse meshes of k-points, the list's energies can be several meV off.", "The crystal's relaxation began in space group Fmmm with 6 atoms in the primitive cell, and ended within 0.03 Å of the higher symmetry of space group I4/mmm.", "Spins are opposed in half of the Fe–Fe pairs at 2.93 Å and in half at 3.22 Å. The spins form (101) layers 1.0 to 1.9 Å apart, two up and two down. The pairs that O bridges at over 140° are Fe–O–Fe at 4.14 Å (162°), all opposed.", "This is the lowest state found from 16 collinear starts. The list's distances and energies, per Fe, are from rougher runs with fewer k-points, on the structure relaxed from parallel spins. With the two compared states relaxed and with the full k-points, this state lies 129 meV per Fe below parallel spins. The list leaves out further states, from +6.0 up. In the list, the state at 0 is a metal.", "In its magnetic order, a distortion strains the crystal by up to 0.5% and shifts atoms by up to 0.01 Å, which is averaged out in the structure that is given.", "Without a U, the gap in r²SCAN of a compound with moments on an open d shell can be several times too narrow."]}}